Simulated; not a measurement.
{"formula": "KBPO4F", "space_group": "Cc", "property": "infrared spectrum", "method": {"name": "r²SCAN, from the harmonic vibrations at Γ and the Born charges", "program": "our DFT code", "known_error": "In our tests of r²SCAN on 200 measured infrared and Raman lines of 41 crystals, half of the frequencies were within 1.6% and nine in ten within 7%, soft ones worst, but no intensity was compared with a measurement."}, "notes": ["By symmetry, the optical modes are 22A′ + 23A″, seen in both Raman and infrared spectra.", "Only a few kinds of bond are examined in naming a mode's motion, so it may also stretch others.", "The lines are at their harmonic, transverse frequencies. Stability away from Γ wasn't calculated. Intensities are areas, averaged over directions and for a mole of the formula as it's written. A relative one has the largest as 100. Brackets give the direction of the field that is absorbed. Only the main shares of the kinetic energy are given.", "The remaining notes are on the crystal's structure and ground state.", "The gap in r²SCAN is typically 20 to 30% too narrow, by our tests."], "values": {"infrared_active_lines": 45, "strongest_line_cm-1": 1001, "its_intensity_km_per_mol": 1009, "total_intensity_km_per_mol": 5377, "highest_polar_longitudinal_frequency_cm-1": 1300, "lines": [{"frequency_cm-1": 58, "symmetry": "A′ (⊥ b)", "relative_intensity": 0, "raman_active": true, "kinetic_energy": "O 53%, P 25%"}, {"frequency_cm-1": 59, "symmetry": "A″ (∥ b)", "relative_intensity": 0, "raman_active": true, "kinetic_energy": "O 52%, P 25%"}, {"frequency_cm-1": 88, "symmetry": "A″ (∥ b)", "relative_intensity": 0, "raman_active": true, "kinetic_energy": "K 53%, O 26%"}, {"frequency_cm-1": 91, "symmetry": "A″ (∥ b)", "relative_intensity": 0, "raman_active": true, "kinetic_energy": "K 42%, O 30%"}, {"frequency_cm-1": 93, "symmetry": "A′ (⊥ b)", "relative_intensity": 0, "raman_active": true, "kinetic_energy": "K 93%"}, {"frequency_cm-1": 110, "symmetry": "A′ (⊥ b)", "relative_intensity": 3, "raman_active": true, "kinetic_energy": "K 76%, O 16%"}, {"frequency_cm-1": 113, "symmetry": "A″ (∥ b)", "relative_intensity": 3, "raman_active": true, "kinetic_energy": "K 74%, O 17%"}, {"frequency_cm-1": 146, "symmetry": "A′ (⊥ b)", "relative_intensity": 5, "raman_active": true, "kinetic_energy": "K 48%, O 32%, F 15%"}, {"frequency_cm-1": 157, "symmetry": "A″ (∥ b)", "relative_intensity": 0, "raman_active": true, "kinetic_energy": "O 42%, F 39%, K 18%"}, {"frequency_cm-1": 163, "symmetry": "A′ (⊥ b)", "relative_intensity": 3, "raman_active": true, "kinetic_energy": "O 45%, F 28%, K 26%"}, {"frequency_cm-1": 164, "symmetry": "A″ (∥ b)", "relative_intensity": 0, "raman_active": true, "kinetic_energy": "O 47%, K 42%"}, {"frequency_cm-1": 176, "symmetry": "A′ (⊥ b)", "relative_intensity": 0, "raman_active": true, "kinetic_energy": "O 70%, F 21%"}, {"frequency_cm-1": 183, "symmetry": "A″ (∥ b)", "relative_intensity": 0, "raman_active": true, "kinetic_energy": "O 44%, K 43%"}, {"frequency_cm-1": 260, "symmetry": "A′ (⊥ b)", "relative_intensity": 0, "raman_active": true, "kinetic_energy": "O 50%, F 44%"}, {"frequency_cm-1": 261, "symmetry": "A″ (∥ b)", "relative_intensity": 0, "raman_active": true, "kinetic_energy": "O 50%, F 46%"}, {"frequency_cm-1": 310, "symmetry": "A″ (∥ b)", "relative_intensity": 0, "raman_active": true, "kinetic_energy": "O 55%, F 41%"}, {"frequency_cm-1": 311, "symmetry": "A′ (⊥ b)", "relative_intensity": 0, "raman_active": true, "kinetic_energy": "O 55%, F 40%"}, {"frequency_cm-1": 345, "symmetry": "A′ (⊥ b)", "relative_intensity": 2, "raman_active": true, "kinetic_energy": "O 75%, F 17%"}, {"frequency_cm-1": 345, "symmetry": "A″ (∥ b)", "relative_intensity": 0, "raman_active": true, "kinetic_energy": "O 75%, F 17%"}, {"frequency_cm-1": 446, "symmetry": "A″ (∥ b)", "relative_intensity": 1, "raman_active": true, "kinetic_energy": "O 90%"}, {"frequency_cm-1": 446, "symmetry": "A′ (⊥ b)", "relative_intensity": 0, "raman_active": true, "kinetic_energy": "O 90%"}, {"frequency_cm-1": 513, "symmetry": "A′ (⊥ b)", "relative_intensity": 14, "raman_active": true, "kinetic_energy": "O 33%, F 30%, P 29%"}, {"frequency_cm-1": 516, "symmetry": "A″ (∥ b)", "relative_intensity": 2, "raman_active": true, "kinetic_energy": "O 33%, F 30%, P 27%"}, {"frequency_cm-1": 552, "symmetry": "A′ (⊥ b)", "relative_intensity": 0, "raman_active": true, "kinetic_energy": "O 59%, P 23%"}, {"frequency_cm-1": 553, "symmetry": "A″ (∥ b)", "relative_intensity": 31, "raman_active": true, "kinetic_energy": "O 60%, P 24%"}, {"frequency_cm-1": 587, "symmetry": "A′ (⊥ b)", "relative_intensity": 3, "raman_active": true, "kinetic_energy": "O 84%"}, {"frequency_cm-1": 587, "symmetry": "A″ (∥ b)", "relative_intensity": 3, "raman_active": true, "kinetic_energy": "O 84%"}, {"frequency_cm-1": 621, "symmetry": "A′ (⊥ b)", "relative_intensity": 5, "raman_active": true, "kinetic_energy": "O 65%, P 22%"}, {"frequency_cm-1": 622, "symmetry": "A″ (∥ b)", "relative_intensity": 6, "raman_active": true, "kinetic_energy": "O 66%, P 22%"}, {"frequency_cm-1": 631, "symmetry": "A′ (⊥ b)", "relative_intensity": 22, "raman_active": true, "kinetic_energy": "O 61%"}, {"frequency_cm-1": 631, "symmetry": "A″ (∥ b)", "relative_intensity": 2, "raman_active": true, "kinetic_energy": "O 61%"}, {"frequency_cm-1": 941, "symmetry": "A′ (⊥ b)", "relative_intensity": 0, "raman_active": true, "kinetic_energy": "B 77%", "motion": "stretches B–O"}, {"frequency_cm-1": 941, "symmetry": "A″ (∥ b)", "relative_intensity": 44, "raman_active": true, "kinetic_energy": "B 77%", "motion": "stretches B–O"}, {"frequency_cm-1": 952, "symmetry": "A′ (⊥ b)", "relative_intensity": 23, "raman_active": true, "kinetic_energy": "B 66%"}, {"frequency_cm-1": 953, "symmetry": "A″ (∥ b)", "relative_intensity": 9, "raman_active": true, "kinetic_energy": "B 66%, P 16%"}, {"frequency_cm-1": 972, "symmetry": "A′ (⊥ b)", "relative_intensity": 32, "raman_active": true, "kinetic_energy": "O 65%, P 19%"}, {"frequency_cm-1": 973, "symmetry": "A″ (∥ b)", "relative_intensity": 71, "raman_active": true, "kinetic_energy": "O 71%, P 24%"}, {"frequency_cm-1": 986, "symmetry": "A′ (⊥ b)", "relative_intensity": 34, "raman_active": true, "kinetic_energy": "B 48%, O 37%"}, {"frequency_cm-1": 998, "symmetry": "A″ (∥ b)", "relative_intensity": 28, "raman_active": true, "kinetic_energy": "O 71%, B 18%", "motion": "stretches B–O"}, {"frequency_cm-1": 1001, "symmetry": "A′ (⊥ b)", "relative_intensity": 100, "raman_active": true, "kinetic_energy": "O 72%, P 18%"}, {"frequency_cm-1": 1020, "symmetry": "A″ (∥ b)", "relative_intensity": 3, "raman_active": true, "kinetic_energy": "O 53%, B 27%"}, {"frequency_cm-1": 1099, "symmetry": "A′ (⊥ b)", "relative_intensity": 23, "raman_active": true, "kinetic_energy": "O 79%, B 21%"}, {"frequency_cm-1": 1122, "symmetry": "A″ (∥ b)", "relative_intensity": 0, "raman_active": true, "kinetic_energy": "O 60%, B 35%"}, {"frequency_cm-1": 1234, "symmetry": "A′ (⊥ b)", "relative_intensity": 54, "raman_active": true, "kinetic_energy": "O 57%, P 42%"}, {"frequency_cm-1": 1292, "symmetry": "A″ (∥ b)", "relative_intensity": 0, "raman_active": true, "kinetic_energy": "O 55%, P 41%"}]}, "structure": {"cell": {"a": 4.303, "b": 7.906, "c": 12.104, "beta": 90.33}, "sites": [["K", "4a", 0, 0.1511, 0], ["B", "4a", 0.096, 0.1602, 0.6992], ["P", "4a", 0.089, 0.4832, 0.7798], ["O", "4a", 0.2401, 0.3203, 0.7312], ["O", "4a", 0.3383, 0.0315, 0.6915], ["O", "4a", 0.3538, 0.3824, 0.2774], ["O", "4a", 0.4724, 0.0308, 0.3946], ["F", "4a", 0.4706, 0.3261, 0.0907]], "relaxed_in": "r²SCAN", "starting_structure": "a calculated one from the Materials Cloud three-dimensional crystals database, as copied in the data set Massive Atomic Diversity"}, "ground_state": {"method": "r²SCAN", "program": "our DFT code", "energy_above_hull_meV_per_atom": 0, "magnetic_order": "none"}, "notes_on_the_results": {"notes": ["The Born charges, as means over directions and each element's atoms, are 1.21 for K, 2.57 for B, 3.39 for P, −1.55 for O and −0.99 for F. A line's dipole needn't follow from the mean Born charges, since their principal values run from −2.86 to −0.85 for O and from −1.46 to −0.74 for F.", "The remaining notes are on the crystal's structure and ground state.", "An estimate puts this formula's other structure higher. It rests on a stored DFT result in VASP's r²SCAN, shifted by a fit to the scale of our DFT code's r²SCAN. Only the shift depends on a structure that a learned potential relaxed."]}, "run_times": {"this_property": ["Our DFT code, r²SCAN DFPT Γ-point phonons, permittivity and Born charges with their ground state (16 atoms, 48 k-points, further k-points of its own for the field's response): 31 s on 16 vCPUs (AMD EPYC)."]}}